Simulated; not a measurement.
{"formula": "Y4N2S3", "space_group": "Pnnm", "property": "point defect", "of": {"defect": "F on S's site", "site": ["S", "4g", 0.2974, 0.7972, 0]}, "method": {"name": "r²SCAN supercell at one k-point, searched from several starting structures in PBEsol, relaxed in VASP, given its energies by single points in our DFT code, corrected for its size, and set against HSE06's band edges", "program": "VASP 6.6.1 for the supercells' structures, with our DFT code for their energies, our DFT code for the band edges and the permittivity, and pydefect 0.10.1 for the correction", "known_error": "Twenty donors' levels were 0.15 eV from measured ones on average, but the seven deeper than 0.1 eV were 0.4 off and the worst 1.4; formation energies were 0.5 eV off for Schottky and Frenkel pairs, nearly all in halides, and a like calculation of neutral oxygen vacancies was 0.8 eV off. All those tests but the oxygen vacancies' had VASP's energies for the supercells, and not our DFT code's. The cells weren't relaxed again in our DFT code, which would usually change the energies only slightly."}, "notes": ["Charges from +1 to −1 were calculated, in a supercell of 72 atoms whose images lie 10.1 Å apart. There, at one mean-value k-point, away from Γ, VASP relaxed eleven defect structures with PBEsol, and then, with r²SCAN, the best at each charge that the defect held. A relaxation stops, often at its first step in the second functional, once it is predicted to gain under 4 meV more in the first or 8 meV in the second, and that gain is counted. One that runs out of steps may have up to 50 meV left. The size correction (after Kumagai and Oba) uses a static permittivity of 14.9 to 16.5 by axis. Of two sites it is on the one that is lowest at a charge of +1, by 0.31 eV in PBEsol. Its other charges were started only there, and on another site its levels may differ.", "Only the nearest neighbours are listed, so longer bonds may be left out.", "The remaining notes are on the crystal's structure and ground state.", "The gap in r²SCAN is typically 20 to 30% too narrow, by our tests."], "caution": "Some of these results are doubtful; see the notes after them.", "structure": {"cell": {"a": 6.567, "b": 14.654, "c": 3.807}, "sites": [["Y", "4g", 0.213, 0.4366, 0], ["Y", "4g", 0.2849, 0.1552, 0], ["N", "4g", 0.1231, 0.5835, 0], ["S", "2a", 0, 0, 0], ["S", "4g", 0.2974, 0.7972, 0]], "relaxed_in": "r²SCAN", "starting_structure": "a calculated one from the Materials Project"}, "values": {"host_band_gap_eV": 2.13, "stable_charges": [1, 0], "further_charges_may_be_stable": true, "transition_levels": [{"charges": "+1/0", "above_valence_band_eV": 2.08, "below_conduction_band_eV": 0.05, "kind": "shallow donor"}], "formation_energy_with_fermi_level_at_valence_band_top_eV": {"+1": -0.87, "0": 1.21}, "formation_energy_with_fermi_level_in_mid_gap_eV": 0.19, "growth_for_these_energies": {"favours_the_defect": "most", "chemical_potentials_from_elements_at_0_K_eV": {"F": -5.4, "S": -2.83}, "in_equilibrium_with": ["the phases into which the crystal would decompose, in its place", "solid YN from the Materials Project", "solid Y₃NS₃ (structure by analogy)", "solid Y₅S₆ from Alexandria", "solid YSF from the Materials Project"]}}, "ground_state": {"method": "r²SCAN", "program": "our DFT code", "energy_above_hull_meV_per_atom": 42, "magnetic_order": "none"}, "notes_on_the_results": {"notes": ["Aligned by the mean electrostatic potential, HSE06's valence-band top lies 0.49 eV below r²SCAN's, and its conduction-band bottom 0.13 eV above r²SCAN's, whose gap is 1.51 eV with the supercell's settings. Unless it is said below, a deep level stays put while those edges move, so its depth changes by that edge's shift.", "The formation energies and levels are from single points in our DFT code with r²SCAN, at the same k-point, on the structures that VASP relaxed: the perfect cell's and the defect's at a charge of +1. The elements' energies are our DFT code's too, as the chemical potentials are. The structures, the spins, the orbitals that decide which states count and the band masses are VASP's. So are r²SCAN's own gap and band edges above.", "The level (+1/0) is shallow: no deeper state of its electron was found by a search that began in PBEsol, and a hydrogen-like model with a calculated band mass of 0.89 free-electron masses binds it by roughly 0.051 eV.", "At a charge of +1, it has 3 Y at 2.37 to 2.43 Å and 2 N at 2.87 Å, where S had 5 Y at 2.79 to 2.87 Å and 3 N at 3.35 Å (of which 2 Y are now 3.52 Å away and 1 N is now 3.94 Å away), and lies 0.7 Å off the site.", "These energies put the crystal 20 meV per atom above its competing phases of other formulas, which is within the functional's error, so it is taken as level with them, which narrows the chemical potentials' range or fixes them.", "At a charge of −1 the extra electrons spread widely from each of the search's usual starting structures that settled in PBEsol, whose conduction band lies too low. So four distorted starting structures were relaxed again at a k-point where that band lies 0.43 eV higher. None gave a settled structure with those electrons localised in the gap. A DX centre isn't ruled out.", "F₂ and N₂ are taken as no richer than at 1000 K and 1 bar, and all else is at 0 K. With the Fermi level less than 0.87 eV above the valence-band top its energy is below zero, so it would form until it had pushed the Fermi level back.", "The remaining notes are on the crystal's structure and ground state.", "The crystal lies 42 meV per atom above another structure of this formula, one from the Materials Project in space group C2/m."]}, "run_times": {"this_property": ["Our DFT code, r²SCAN single point (18 atoms, 24 k-points): 20 s on 4 vCPUs (Intel Xeon).", "Our DFT code, HSE06 single point with band energies (18 atoms, 40 k-points, bands at 3 k-points): 3.3 min on 16 vCPUs (Intel Xeon).", "Our DFT code, r²SCAN single point with band energies (18 atoms, 64 k-points, bands at 4 k-points): 29 s on 4 vCPUs (Intel Xeon).", "Our DFT code, r²SCAN DFPT Γ-point phonons, permittivity and Born charges with their ground state (18 atoms, 40 k-points, further k-points of its own for the field's response): 53 s on 16 vCPUs (Intel Xeon).", "pydefect, finite-size charge corrections, 11 runs: 2 to 3 s each on 4 vCPUs (AMD EPYC), summing to 24 s.", "Our DFT code, r²SCAN single point, 2 runs (72 atoms, 1 k-point): 44 s (charged cell) and 62 s on 4 vCPUs (Intel Xeon).", "Its runs, timed or not, include those on the perfect crystal, and any on an element, but not those behind its hull of competing phases."]}}